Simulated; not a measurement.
{"step": "Al(CH3)2ClF* → Al(CH3)2F* + Cl*", "face": "Al₃Ti(110)", "about": "Part of a network of reactions for the thermal atomic layer deposition of Al3Ti on itself. The slab was cut from the crystal at rev-vdW-DF2's lattice (a = 3.833, c = 8.610 Å), and is 8.1 Å thick, with its lowest 57% of atoms held and Al outermost. In rev-vdW-DF2 it had the lowest surface energy of 23 endings of 9 low-index faces that aren't polar, each in its smallest cell, at chemical potentials midway between those of the film's equilibria with its two neighbouring solids. In rev-vdW-DF2's tests of this slab with Cl, CO and an adatom, a finer k-mesh than the energies' moved an energy of adsorption by up to 0.03 eV (1.9%), a wider cell (where the site was the same) by 0.007 eV (0.5%), and more held layers by 0.07 eV (4.5%), where the percentages are of those energies' mean size.", "method": "Plane-wave PAW DFT in our DFT code. rev-vdW-DF2 made the structures and vibrations, from starts that learned potentials proposed, and r²SCAN+rVV10, optB88-vdW and RPBE are single points on those structures. optB88-vdW is close kin to rev-vdW-DF2, so their agreement shows little, and RPBE has no dispersion, so it binds large fragments too weakly. A star marks what is adsorbed. Each fragment is alone in its cell on a clean face, where a film that grows is crowded and rough. Energies are electronic, with no zero-point energy unless they say so. The slab is Al66Ti18, with its lowest 48 atoms held, in a cell of 1.40 nm² by 27.5 Å, with a dipole correction. Its k-mesh is 2×2 shifted for structures and 3×3 shifted for energies, which are extrapolated from a Gaussian smearing of 0.2 eV. Each energy had a search for lower electronic states. rev-vdW-DF2's also tested for a magnet, and the other methods have spin only where it found one. Wavenumbers are with the slab held still, so by the reduced mass the stretch of a bond to one of its atoms is too low, by up to about half where that atom is much the lighter. Reactants and products are each at their lowest found, and apart, from runs that aren't among those timed here. Atoms count as bonded within 1.22 times the sum of their covalent radii plus 0.1 Å, and hollows of different stacking aren't told apart.", "search": "The learned potential PET-MAD began 18 scans and 40 guesses with the bonds half made, and refined the lowest, which it also tried at 24 other places. Another learned potential climbed from 32 copies of the lowest tops. DFT tried 4 of the lowest paths, and a lower one may exist. Moves between sites and conformers are taken to be faster than the step. One calculator jumped between all these structures, which is the likely cause of any warning on its trajectory's energy.", "known_errors": ["Against 15 barriers of small molecules on Ru, Rh, Ir and NiAl, derived from measurements (three are those of functionals that match molecular beams, one of them RPBE), the mean absolute error was 0.41 eV (46% of the mean size) in rev-vdW-DF2, 0.50 (55%) in r²SCAN+rVV10, 0.35 (39%) in optB88-vdW and 0.16 (18%) in RPBE. On average rev-vdW-DF2 put the 7 from the gas 0.56 eV (77%) too low, the 5 splittings on the surface 0.29 eV (31%) too low and the 3 recombinations 0.28 eV (22%) too high. In rev-vdW-DF2, 29 differences between them of over 0.2 eV (0.87 on average) were 58% off, and 86% had the right sign. So rev-vdW-DF2 missed our pass mark (0.2 eV and 25%, with differences under 50% off and 85% right in sign). RPBE met it. Trends between faces are barely tested. No measured case had a halogen, a precursor or a large ligand, or was on Mo or a silicide.", "In all 26 whole reactions that were checked against tabulated enthalpies (of metal halides, carbonyls and RuO₄), all four methods put the way from the gaseous precursor to the film too far uphill, by a mean 1.6 to 1.9 eV a molecule (47% to 57% of the mean size). Their spread doesn't show this error, and how it's shared among the steps is unknown.", "A random 162 steps were searched again on PET-MAD alone, about three times as hard and from another seed. In rev-vdW-DF2 its top was over 0.1 eV lower (about 14% of a typical barrier) in 24, and that much higher in 11. Only 10 of the lower ones were converged saddles that lead to the products, and those were at most 0.5 eV lower.", "As a test of the program alone, VASP made r²SCAN+rVV10 single points on the same structures for 1099 steps of smaller fragments without spin. Its barriers differed from our DFT code's by a mean 0.004 eV (0.6% of their mean size), and by at most 0.03."], "outcome": "The top is a saddle that was converged on DFT's forces, with a negative curvature along its mode. DFT relaxations from its two sides gave the structures before and after it. Those could stop at 0.05 eV/Å, so either may be a shelf and no true minimum.", "top_above_the_reactants_eV": {"rev-vdW-DF2": 0.48, "r²SCAN+rVV10": 0.54, "optB88-vdW": 0.51, "RPBE": 0.64, "range": "0.16 eV, 29% of their mean size (0.06 eV without RPBE)"}, "reaction_energy_eV": {"rev-vdW-DF2": 0.13, "r²SCAN+rVV10": 0.05, "optB88-vdW": 0.26, "RPBE": 0.34, "range": "0.29 eV, 149% of their mean size (0.21 eV without RPBE)", "signs": "agree"}, "rates": {"about": "By transition-state theory, at kT/h over the highest in free energy of the top and the two sides, with no tunnelling, diffusion or count of equivalent paths. Where two fragments meet, a constant is per site, and is to be multiplied by both coverages. The adsorbate's atoms vibrate harmonically on a rigid slab, with imaginary modes and those under 50 cm⁻¹ raised to that, which understates the entropy of what is loosely bound.", "°C": [200, 300, 400], "forward": {"rev-vdW-DF2_zero_point_change_to_the_top_eV": -0.02, "rev-vdW-DF2_prefactor_over_the_top_at_300_°C_per_s": "2.3e+12", "log10_rate_constant_per_s": {"rev-vdW-DF2": [7.4, 8.3, 8.9], "r²SCAN+rVV10": [6.8, 7.8, 8.5], "optB88-vdW": [7.1, 8.0, 8.7], "RPBE": [5.7, 6.9, 7.7], "range": [1.7, 1.4, 1.2], "range_without_RPBE": [0.6, 0.5, 0.4]}}, "backward": {"rev-vdW-DF2_zero_point_change_to_the_top_eV": 0.01, "rev-vdW-DF2_prefactor_over_the_top_at_300_°C_per_s": "6.7e+12", "log10_rate_constant_per_s": {"rev-vdW-DF2": [8.9, 9.6, 10.1], "r²SCAN+rVV10": [7.5, 8.4, 9.1], "optB88-vdW": [10.0, 10.5, 10.9], "RPBE": [9.5, 10.1, 10.5], "range": [2.5, 2.1, 1.8], "range_without_RPBE": [2.5, 2.1, 1.8]}}}, "in_rev-vdW-DF2": {"apart": {"Al(CH3)2ClF*": "Cl to 1 Al; F to 1 Al", "Al(CH3)2F*": "Al to 4 Al and 1 Ti; C to 1 Al; F to 1 Al", "Cl*": "Cl to 2 Al"}, "along_the_path": {"before": {"eV_against_the_top_on_the_structures_mesh": -0.14, "parting_Al1–Cl10_Å": 2.38, "bonded": "Cl to 1 Al; F to 1 Al"}, "top": {"eV_against_the_top_on_the_structures_mesh": 0.0, "parting_Al1–Cl10_Å": 2.64, "bonded": "Cl to 1 Al; F to 1 Al"}, "after": {"eV_against_the_top_on_the_structures_mesh": -0.15, "parting_Al1–Cl10_Å": 3.23, "bonded": "Al to 2 Al and 1 Ti; Cl to 1 Al; F to 1 Al"}}, "at_the_top": {"bonds_to_the_slab_Å": {"Cl10–Al(s)": [2.28], "F11–Al(s)": [1.84]}, "own_bonds_Å": {"Al1–C2": 1.96, "Al1–C6": 1.96, "Al1–Cl10": 2.64, "Al1–F11": 1.88}, "bader_charge_e": -1.08, "bader_charges_e": {"Al1": 2.23, "C2": -0.71, "C6": -0.72, "Cl10": -0.87, "F11": -0.99}, "work_function_eV": {"clean": 4.3, "with_it": 4.52}, "largest_move_of_a_slab_atom_Å": 0.17, "wavenumbers_cm-1": "66i 6i 37 57 74 87 112 123 152 156 167 214 240 337 423 540 577 660 677 693 707 1182 1188 1391 1394 1396 1402 2920 2922 2984 2988 3003 3008", "structure_Å": "Al1 0.00 0.00 2.65; C2 -1.40 -1.15 3.41; H3 -2.37 -0.63 3.46; H4 -1.55 -2.10 2.87; H5 -1.10 -1.43 4.44; C6 1.44 1.05 3.46; H7 2.40 0.98 2.91; H8 1.64 0.66 4.47; H9 1.18 2.12 3.56; Cl10 1.62 -2.06 2.42; F11 -1.07 1.37 1.93; Al(s) 1.60 -2.42 0.16; Al(s) -1.12 1.79 0.13"}}, "run_times": ["a search for a fragment's poses with the learned potential PET-MAD (95 atoms): 562 s on 16 vCPUs (AMD EPYC).", "a search for a step's saddles with the learned potential PET-MAD (95 atoms): 1,804 s on 16 vCPUs (AMD EPYC).", "rev-vdW-DF2 search for a saddle and its ends in our DFT code, with the learned potential PET-MAD choosing the steps, 2 runs (95 atoms): 482 to 2,187 s each on 16 vCPUs (Intel Xeon).", "rev-vdW-DF2 relaxation of a slab in our DFT code (84 atoms): 22 s on 16 vCPUs (AMD EPYC).", "rev-vdW-DF2 single point on a slab in our DFT code, with a search for lower electronic states, 3 runs (84 to 95 atoms): 15 to 220 s each on 16 vCPUs (AMD EPYC).", "r²SCAN+rVV10 single point on a slab in our DFT code, with a search for lower electronic states, 2 runs (84 to 95 atoms): 85 to 127 s each on 16 vCPUs (AMD EPYC).", "optB88-vdW single point on a slab in our DFT code, with a search for lower electronic states, 2 runs (84 to 95 atoms): 29 to 51 s each on 16 vCPUs (AMD EPYC).", "RPBE single point on a slab in our DFT code, with a search for lower electronic states, 2 runs (84 to 95 atoms): 21 to 37 s each on 16 vCPUs (AMD EPYC).", "searches for saddles and their ends with a learned potential, and not DFT (95 atoms): 8 s on one shared H100.", "rev-vdW-DF2 force constants of an adsorbate by finite differences in our DFT code, 2 runs (95 atoms): 493 to 510 s each on 16 vCPUs (AMD EPYC)."]}